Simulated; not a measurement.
{"formula": "KLuBeF6", "space_group": "P2_1/m", "property": "Bader charges", "method": {"name": "r²SCAN, with Bader's analysis of the density", "program": "our DFT code", "known_error": "In our tests on over 100 crystals, our DFT code's and VASP's mean charges of an element differed by 0.01 e in the median, and by about 0.3 e at most, in perchlorates, where our DFT code's match a calculation with all the electrons."}, "notes": ["Sites are numbered by element in the order of the structure's list, and are given only where an element's atoms differ by 0.05 e or more.", "A Bader charge is not an oxidation state: in a salt it's usually smaller, and in an alloy it also counts how the atoms share the space.", "Our own script averages the atoms' charges, and gives any maximum of the density on a bond between two like atoms of a non-metal or metalloid to those atoms.", "The remaining notes are on the crystal's structure and ground state.", "r²SCAN puts Lu's filled 4f levels above fluorine's 2p band, so a fluoride's gap can be too narrow in r²SCAN. In our tests two Lu fluorides' gaps lay 1.2 to 1.3 eV under those with Y in place of Lu, against 0.2 to 0.3 in HSE06.", "The gap of a halide in r²SCAN is typically 25 to 35% too narrow, by our tests."], "values": {"mean_charges_e": {"K": 0.91, "Lu": 2.39, "Be": 1.78, "F": -0.85}, "charges_of_unlike_sites_e": {"F1": -0.86, "F2": -0.87, "F3": -0.86, "F4": -0.81}, "mean_basin_volumes_Å3": {"K": 18.6, "Lu": 11.1, "Be": 1.3, "F": 13.9}}, "structure": {"cell": {"a": 6.289, "b": 5.725, "c": 6.892, "beta": 112.96}, "sites": [["K", "2e", 0.0695, 0.25, 0.2072], ["Lu", "2e", 0.3873, 0.25, 0.8217], ["Be", "2e", 0.7672, 0.25, 0.5369], ["F", "2e", 0.552, 0.25, 0.5879], ["F", "2e", 0.9891, 0.25, 0.7435], ["F", "4f", 0.2291, 0.5329, 0.5963], ["F", "4f", 0.3221, 0.5017, 0.0379]], "relaxed_in": "r²SCAN", "starting_structure": "a calculated one from the Materials Project"}, "ground_state": {"method": "r²SCAN", "program": "our DFT code", "energy_above_hull_meV_per_atom": 0, "magnetic_order": "none"}, "run_times": {"this_property": ["Our DFT code, r²SCAN single point with Bader charges (18 atoms, 180 k-points): 10 s on 16 vCPUs (AMD EPYC)."]}}